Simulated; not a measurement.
{"formula": "Sc3Mg12Ag", "space_group": "P4/mmm", "property": "relaxed structure and formation energy", "method": {"name": "r²SCAN", "program": "dft", "known_error": "On alloys and other crystals with few anions or none in our tests, it missed measured formation enthalpies by 0.05 eV per atom and volumes by 1.5% on average. Its competing phases and elements may have used any of our builds. Put on one zero, their energies agreed within 0.13 meV per atom in nine of ten, but about one magnetic run in fifty ended in another state."}, "notes": ["A learned potential took the relaxation's first steps, and DFT finished it. No distortion of lower symmetry was looked for, except any that an order of spins or orbitals brings, so the crystal may be unstable against one.", "The hull is built from a list of measured and predicted phases of these elements, in the same method. Most of those were relaxed by a learned potential and then loosely by DFT, which in a few left the potential's cell as it was.", "In our tests the cohesive energies of 22 transition metals missed by 0.4 eV per atom on average, and a compound carries its elements' errors in proportion.", "The states at the Fermi level are averaged over about 0.1 eV.", "A label such as Sc1 counts that element's sites, in the structure's order.", "The formation energy is relative to hcp Sc (ferromagnetic in r²SCAN, unlike the real metal; the moments lower that metal by about 40 meV per Sc atom), hcp Mg and fcc Ag.", "Our list of phases has no other structure of this formula, so none was compared."], "caution": "Some of these results are doubtful; see the notes after them.", "values": {"formation_energy_eV_per_atom": -0.041, "energy_above_hull_meV_per_atom": 18, "cohesive_energy_eV_per_atom": 2.26, "band_gap_eV": 0.0, "states_at_fermi_level_per_eV_per_atom": 0.55, "unenhanced_sommerfeld_coefficient_mJ_per_K2_per_mol_of_atoms": 1.29, "density_g_per_cm3": 2.5, "volume_Å3_per_atom": 22.15, "magnetic_order": "antiferromagnetic", "kind_of_order_is_decided_in_this_method": true, "net_moment_μB_per_formula_unit": 0.0, "dimensions_of_bonding": 3, "is_polar": false, "nearest_neighbours_Å": {"Mg–Ag": 2.97, "Mg–Mg": 2.97, "Sc–Mg": 3.17}, "neighbours": {"Sc1 and Sc2": "12 Mg at 3.17 to 3.20 Å [cuboctahedron]", "Mg1, Mg3 and Mg4": "8 Mg at 3.15 to 3.22 Å and 4 Sc at 3.17 to 3.20 Å [cuboctahedron]", "Mg2": "8 Mg at 2.97 Å and 4 Ag at 3.20 Å [cuboctahedron]", "Mg5": "8 Mg (2 at 2.97, 2 at 3.15 and 4 at 3.20 Å), 2 Ag at 2.97 Å and 2 Sc at 3.19 Å [cuboctahedron]", "Ag": "12 Mg (8 at 2.97 and 4 at 3.20 Å) [cuboctahedron]"}, "lowest_mixture_of_other_formulas": [{"formula": "ScMg3", "space_group": "P6_3/mmc", "share_of_atoms": 0.684, "formation_energy_eV_per_atom": -0.033, "structure_is_from": "the Materials Project"}, {"formula": "Mg26Ag7", "space_group": "Fm-3", "share_of_atoms": 0.217, "formation_energy_eV_per_atom": -0.117, "structure_is_from": "the Materials Project"}, {"formula": "ScMg4Ag", "space_group": "Cmmm", "share_of_atoms": 0.099, "formation_energy_eV_per_atom": -0.112, "structure_is_by_analogy": true}], "energy_above_that_mixture_meV_per_atom": 18}, "structure": {"cell": {"a": 4.53, "c": 17.267}, "sites": [["Sc", "1a", 0, 0, 0], ["Sc", "2g", 0, 0, 0.2587], ["Mg", "1c", 0.5, 0.5, 0], ["Mg", "1d", 0.5, 0.5, 0.5], ["Mg", "2h", 0.5, 0.5, 0.2626], ["Mg", "4i", 0, 0.5, 0.1299], ["Mg", "4i", 0, 0.5, 0.389], ["Ag", "1b", 0, 0, 0.5]], "relaxed_in": "r²SCAN", "before_relaxation": {"source": "a calculated one from the Alexandria database", "space_group": "P4/mmm", "cell": {"a": 4.478, "c": 17.789}, "sites": [["Sc", "1a", 0, 0, 0], ["Sc", "2g", 0, 0, 0.258], ["Mg", "1c", 0.5, 0.5, 0], ["Mg", "1d", 0.5, 0.5, 0.5], ["Mg", "2h", 0.5, 0.5, 0.2607], ["Mg", "4i", 0, 0.5, 0.1292], ["Mg", "4i", 0, 0.5, 0.3856], ["Ag", "1b", 0, 0, 0.5]]}}, "notes_on_the_results": {"notes": ["The relaxed crystal is itself among the listed phases, one from Alexandria.", "Only some starts reach its moments, and DFT often gives such a metal moments that the real one lacks, so this one's may not be real."]}, "run_times": {"relaxation_and_ground_state": ["The learned potential PET-MAD, first guess at the structure, which DFT may not use (16 atoms): 12 s on 4 vCPUs (AMD EPYC).", "r²SCAN single point, 9 runs (16 atoms): from 11 s (100 k-points, light settings) to 34 s (98 k-points, spin-polarised, light settings) on 4 vCPUs (AMD EPYC), summing to 2.8 min.", "r²SCAN single point, 12 runs (32 atoms, spin-polarised): from 14 s (49 k-points, light settings) to 49 s (128 k-points) on 16 vCPUs (AMD EPYC), summing to 5.5 min.", "r²SCAN relaxation, 4 runs (128 k-points): from 13 s (16 atoms, 5 steps) to 1.9 min (32 atoms, spin-polarised, 4 steps) on 16 vCPUs (AMD EPYC), summing to 3.7 min.", "r²SCAN single point with band energies (32 atoms, 128 k-points, bands at 55 k-points, spin-polarised): 71 s on 16 vCPUs (AMD EPYC).", "Together these used 3.0 vCPU-hours."]}}